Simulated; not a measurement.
{"property": "core-level binding energies and their shifts (XPS)", "surface": "α-cristobalite SiO₂(101) with 4.9 NH₂ per nm²", "species": "The face's own top atoms, with nothing added.", "structure_from": "r²SCAN+rVV10 in our DFT code relaxed it.", "series": ["Core levels of α-cristobalite SiO₂(101), changing how the surface is ended"], "slab": "The slab was cut from the bulk crystal, with two sheets of tetrahedra. Its lowest layers are held at the bulk's places, and their cut bonds are capped with H. Its top was annealed with the learned potential PET-MAD-S 1.6, and r²SCAN+rVV10 then chose among several forms. Here its cell has 56 O, 32 Si, 24 H and 8 N in all, on 1.63 nm². Its top sheet keeps the crystal's tilts. In r²SCAN+rVV10 another pattern of tilts is lower, by 9 meV for each NH₂. The clean face is metastable, as a rearranged form of a slab of 120 atoms lies about 0.1 eV lower in r²SCAN+rVV10.", "definition": "A binding energy is the energy that takes one electron out of that atom's core shell, with the other electrons relaxed and the nuclei held, as in the main line of an X-ray photoelectron spectrum (XPS). It counts from the clean face's vacuum level, with the substrate's own lines held where they are on the clean face, as spectra are aligned in practice. A measured spectrum counts from the sample's Fermi level, and so lies several eV lower, so it's the distances between the lines here, the substrate's included, that compare with one. A shift is this line less the other, so that a positive one is a higher binding energy. Its initial-state part is the change in the depth of the shell's Kohn–Sham level without a hole, and its final-state part is the rest, which is negative where the hole is better screened. Satellites, multiplets and vibrations are left out.", "method": "Plane-wave PAW DFT in VASP 6.6.1, in r²SCAN, HSE06 and PBEsol, all on that one structure, with a cutoff of 450 eV, real-space projectors, Gaussian smearing of 0.05 eV, the Γ point, and the Coulomb kernel cut off across the vacuum. The PAW files are O, Si_GW, H and N_GW. Each energy is the difference of two self-consistent total energies, with and without the hole (ΔSCF). The hole is spherical and has no spin, and the rest of the core is frozen. The runs have no spin. The electron leaves the slab. Our own classical correction turns the thin slab, with a hole in every cell, into a thick solid with one hole. It treats the hole as a charge in a layered dielectric (after Komsa and Pasquarello, Phys. Rev. Lett. 110, 095505, 2013), whose permittivity is the slab's own answer to a field in r²SCAN. With a hole the bands' fillings are held, with few or no empty bands, so VASP's warnings of too few bands and of their order are expected. The energy is minimised until a step gains under 3 meV, or for at most 16 steps (twice, if those still gain over 30), in PBEsol from the ground state's orbitals, and then in each other functional from the last one's. That aims at the state which grows out of the ground state, though where the hole pulls an empty level down, electrons can drift into it. Charges are Bader's, from critic2, and count the hole's own. They're only a rough guide to a shift, since a hole makes its atom's basin swell, and the border between two atoms of one element moves easily. A bond here is a distance within about 0.4 Å of the sum of two covalent radii.", "scale": "The calculation gives only differences, so each functional is made to match one measured line of each element, which no shift depends on: N 1s at 405.52 eV in NH3 gas (as given by Jana and Herbert, 2023); Si 2p3/2 at 107.1 eV in SiH4 gas (our estimate from the 107.3 eV that Ozaki et al., 2016 give for Si 2p, which we take for the doublet's centre); O 1s at 539.9 eV in H2O gas (as given by Ozaki et al., 2016).", "known_errors": "Our lab check was on OH, water and small molecules on oxides, half of them on TiO₂. r²SCAN missed 14 measured shifts between two lines of one element in one sample by 0.30 eV on average, or 11% of their mean size (HSE06 by 0.31 eV and PBEsol by 0.29 eV), and by 1.1 at most, and had the right sign in 14 of the 14 of 0.2 eV or more. It missed 4 distances between lines of unlike elements by 0.34 eV on average, or 0.16% (HSE06 by 0.26 eV and PBEsol by 0.53 eV), and by 0.5 at most. That met our own marks. It had no case like this one, with such a species on this sort of substrate, so these values' errors may be larger. On the molecules by which we chose the PAW files, r²SCAN's shifts differed on average from those of all-electron PySCF, whose whole core relaxes, by 0.04 eV for N (1%; 8 molecules; 0.02 eV in the final-state part alone), 0.18 eV for Si (7%; 6 molecules; 0.11 eV in the final-state part alone) and 0.03 eV for O (2%; 8 molecules; 0.05 eV in the final-state part alone). In tests on a few insulators and semiconductors, a line moved by 0.03 eV on average and 0.16 at most with the holes twice as far apart, at the same coverage (21 holes, in PBEsol); by 0.03 eV on average and 0.10 at most with a thicker slab (9 holes, in PBEsol); by 0.01 eV on average and 0.08 at most with a finer k-mesh (15 holes, in PBEsol); by 0.03 eV on average and 0.13 at most with a cutoff of 600 eV and exact projectors (9 holes, in r²SCAN). Between our thin slabs of one compound, the distance of the substrate's own lines from each other varies by up to about 0.4 eV (0.7 in SrTiO₃). A line also depends on its structure: bonds 0.02 Å shorter moved one molecule's Hf 4f by 0.22 eV.", "substrate": {"about": "Its own lines are of a hole on one atom near the clean slab's middle, which is only 4 Å under its outermost atoms, moved by their initial-state shifts to the mean of that element's atoms there.", "binding_energy_eV": {"Si 2p3/2": {"r²SCAN": 107.02, "HSE06": 107.04, "PBEsol": 106.8}, "O 1s": {"r²SCAN": 536.35, "HSE06": 536.3, "PBEsol": 536.35}}, "electronic_permittivity_in_the_slab's_middle_in_r²SCAN": 2.2}, "lines": [{"line": "N 1s", "atom": "N1", "which_is": "N bonded to 2 H and Si", "atoms_like_it_with_itself": 4, "bond_lengths_ang": {"H": [1.01, 1.01], "Si": [1.71]}, "height_over_the_clean_face's_outermost_heavy_atom_ang": 0.0, "binding_energy_eV": {"r²SCAN": 403.1, "HSE06": 403.13, "PBEsol": 403.11}, "in_r²SCAN": {"bader_charge_without_and_with_the_hole_e": [-1.66, -1.4], "correction_for_the_hole's_images_already_included_eV": 2.03}}, {"line": "Si 2p3/2", "atom": "Si2", "which_is": "Si bonded to 3 O and N", "atoms_like_it_with_itself": 4, "bond_lengths_ang": {"O": [1.62, 1.62, 1.63], "N": [1.71]}, "height_over_the_clean_face's_outermost_heavy_atom_ang": -1.5, "binding_energy_eV": {"r²SCAN": 106.83, "HSE06": 106.85, "PBEsol": 106.64}, "shifts": [{"from": "the substrate's own line", "eV": {"r²SCAN": -0.19, "HSE06": -0.19, "PBEsol": -0.16}, "initial-state_part_in_r²SCAN_eV": -0.22, "final-state_part_in_r²SCAN_eV": 0.03}], "in_r²SCAN": {"bader_charge_without_and_with_the_hole_e": [3.2, 3.41], "correction_for_the_hole's_images_already_included_eV": 1.93}}, {"line": "O 1s", "atom": "O3", "which_is": "O bonded to 2 Si", "atoms_like_it_with_itself": 4, "bond_lengths_ang": {"Si": [1.62, 1.62]}, "height_over_the_clean_face's_outermost_heavy_atom_ang": -1.4, "binding_energy_eV": {"r²SCAN": 536.55, "HSE06": 536.5, "PBEsol": 536.56}, "shifts": [{"from": "the substrate's own line", "eV": {"r²SCAN": 0.2, "HSE06": 0.2, "PBEsol": 0.21}, "initial-state_part_in_r²SCAN_eV": 0.09, "final-state_part_in_r²SCAN_eV": 0.11}], "in_r²SCAN": {"bader_charge_without_and_with_the_hole_e": [-1.62, -0.89], "correction_for_the_hole's_images_already_included_eV": 1.92}}, {"line": "Si 2p3/2", "atom": "Si4", "which_is": "Si bonded to 4 O", "atoms_like_it_with_itself": 4, "bond_lengths_ang": {"O": [1.61, 1.62, 1.62, 1.62]}, "height_over_the_clean_face's_outermost_heavy_atom_ang": -2.4, "binding_energy_eV": {"r²SCAN": 107.11, "HSE06": 107.13, "PBEsol": 106.89}, "shifts": [{"from": "the substrate's own line", "eV": {"r²SCAN": 0.09, "HSE06": 0.09, "PBEsol": 0.09}, "initial-state_part_in_r²SCAN_eV": 0.06, "final-state_part_in_r²SCAN_eV": 0.03}], "in_r²SCAN": {"bader_charge_without_and_with_the_hole_e": [3.24, 3.52], "correction_for_the_hole's_images_already_included_eV": 1.88}}, {"line": "N 1s", "atom": "N5", "which_is": "N bonded to 2 H and Si", "atoms_like_it_with_itself": 4, "bond_lengths_ang": {"H": [1.01, 1.02], "Si": [1.71]}, "height_over_the_clean_face's_outermost_heavy_atom_ang": -0.4, "binding_energy_eV": {"r²SCAN": 403.08, "HSE06": 403.11, "PBEsol": 403.07}, "in_r²SCAN": {"bader_charge_without_and_with_the_hole_e": [-1.64, -1.41], "correction_for_the_hole's_images_already_included_eV": 2.0}}, {"line": "Si 2p3/2", "atom": "Si6", "which_is": "Si bonded to 3 O and N", "atoms_like_it_with_itself": 4, "bond_lengths_ang": {"O": [1.62, 1.62, 1.63], "N": [1.71]}, "height_over_the_clean_face's_outermost_heavy_atom_ang": -1.9, "binding_energy_eV": {"r²SCAN": 106.82, "HSE06": 106.84, "PBEsol": 106.62}, "shifts": [{"from": "the substrate's own line", "eV": {"r²SCAN": -0.2, "HSE06": -0.2, "PBEsol": -0.18}, "initial-state_part_in_r²SCAN_eV": -0.21, "final-state_part_in_r²SCAN_eV": 0.01}], "in_r²SCAN": {"bader_charge_without_and_with_the_hole_e": [3.2, 3.41], "correction_for_the_hole's_images_already_included_eV": 1.91}}, {"line": "O 1s", "atom": "O7", "which_is": "O bonded to 2 Si", "atoms_like_it_with_itself": 20, "bond_lengths_ang": {"Si": [1.62, 1.62]}, "height_over_the_clean_face's_outermost_heavy_atom_ang": -1.9, "binding_energy_eV": {"r²SCAN": 536.37, "HSE06": 536.32, "PBEsol": 536.38}, "shifts": [{"from": "the substrate's own line", "eV": {"r²SCAN": 0.02, "HSE06": 0.02, "PBEsol": 0.02}, "initial-state_part_in_r²SCAN_eV": -0.02, "final-state_part_in_r²SCAN_eV": 0.04}], "in_r²SCAN": {"bader_charge_without_and_with_the_hole_e": [-1.63, -0.91], "range_of_the_like_atoms'_initial-state_shifts_from_this_one_eV": [-0.04, 0.06], "correction_for_the_hole's_images_already_included_eV": 1.9}}, {"line": "Si 2p3/2", "atom": "Si8", "which_is": "Si bonded to 4 O", "atoms_like_it_with_itself": 4, "bond_lengths_ang": {"O": [1.61, 1.61, 1.61, 1.62]}, "height_over_the_clean_face's_outermost_heavy_atom_ang": -3.0, "binding_energy_eV": {"r²SCAN": 106.97, "HSE06": 106.99, "PBEsol": 106.75}, "why_no_shift": "In this thin slab it's one of the atoms that set the substrate's own line.", "in_r²SCAN": {"bader_charge_without_and_with_the_hole_e": [3.23, 3.52], "correction_for_the_hole's_images_already_included_eV": 1.87}}], "agreement_of_the_functionals": {"shifts_whose_sign_they_agree_on": 3, "shifts_whose_sign_they_disagree_on": 0, "other_shifts_within_0.1_eV_of_zero_in_one_or_more": 2, "their_mean_span": "0.01 eV, or 10% of the shifts' mean size"}, "structure": {"about": "In Å, with z along the outward normal. The atoms with lines are numbered, and the slab's nearest atoms follow.", "cell_ang": [[12.857, 0.0, 0.0], [-2.052, 12.692, 0.0], [0.0, 0.0, 20.0]], "atoms": ["N1 0.00 0.00 0.00", "Si2 0.25 0.75 -1.51", "O3 5.29 -1.47 -1.44", "Si4 6.28 -0.68 -2.45", "N5 0.36 -3.43 -0.36", "Si6 0.14 -4.09 -1.92", "O7 -1.05 1.61 -1.92", "Si8 -5.98 4.76 -3.01", "H -0.01 -3.95 0.43", "H -0.97 -0.10 0.27", "H 0.57 0.28 0.78", "H 0.17 -2.44 -0.23", "O -5.37 4.99 -4.48", "O -7.00 5.97 -2.67", "O 7.75 -1.32 -2.32", "O -4.78 4.79 -1.92", "O 5.71 -0.85 -3.95", "O -6.76 3.35 -2.98", "O 0.70 -3.00 -2.98", "Si -2.25 1.59 -3.01", "O 6.39 0.87 -2.01", "O 0.99 -5.47 -2.01", "Si 3.98 -2.43 -1.51", "O 1.56 1.71 -1.43", "O 0.46 -0.38 -2.67", "O -1.38 -4.50 -2.32", "H 2.75 -3.27 0.26", "O -3.27 2.79 -2.67", "O -1.65 1.82 -4.48", "O -3.03 0.17 -2.98", "O 4.18 -3.55 -2.67", "O 2.67 -1.56 -1.92"]}, "run_times": ["the ground state of a slab in VASP, in PBEsol and then r²SCAN and then HSE06, with its answer to a field (120 atoms): 1,047 s on 16 vCPUs (AMD EPYC).", "a core hole of a slab in VASP, in PBEsol and then r²SCAN and then HSE06, 10 runs (120 atoms): 523 to 974 s each on 16 vCPUs (AMD EPYC, Intel Xeon)."]}